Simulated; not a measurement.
{"formula": "MgCdTe2", "space_group": "Pmn2_1", "property": "point defect", "of": {"defect": "Cd on Mg's site"}, "method": {"name": "HSE06 supercell at one k-point, with the atoms held where r²SCAN+rVV10 left them after a search in PBEsol, and corrected for its size", "program": "VASP 6.6.1, with our DFT code for the band gap and the permittivities, and pydefect 0.10.1 for the correction"}, "notes": ["Charges from +2 to −2 were calculated, in a supercell of 48 atoms whose images lie 10.9 Å apart. There, at one mean-value k-point, away from Γ, VASP relaxed 16 defect structures with PBEsol, and then, with r²SCAN+rVV10, the best at each charge that the defect held. A relaxation stops, often at its first step in the second functional, once it is predicted to gain under 4 meV more in the first or 8 meV in the second, and that gain is counted. One that runs out of steps may have up to 50 meV left. The size correction (after Kumagai and Oba) uses a static permittivity of 8.4 to 8.8 by axis.", "An electron that might trap itself beside it wasn't sought. Only the nearest neighbours are listed, so longer bonds may be left out.", "The remaining notes are on the crystal's structure and ground state.", "The gap in r²SCAN+rVV10 is typically 20 to 30% too narrow, by our tests.", "With spin–orbit coupling a gap in r²SCAN+rVV10 is usually too narrow, so it needn't be nearer the real one than the gap without."], "caution": "Some of these results are doubtful; see the notes after them.", "structure": {"cell": {"a": 4.587, "b": 7.908, "c": 7.498}, "sites": [["Mg", "2a", 0, 0.0815, 0], ["Cd", "2a", 0, 0.4142, 0.4996], ["Te", "2a", 0, 0.0777, 0.372], ["Te", "2a", 0, 0.4134, 0.8768]], "relaxed_in": "r²SCAN+rVV10", "starting_structure": "a calculated one from the Alexandria database"}, "values": {"host_band_gap_eV": 2.35, "stable_charges": [0], "transition_levels": []}, "ground_state": {"method": "r²SCAN+rVV10", "program": "our DFT code", "energy_above_hull_meV_per_atom": 3, "magnetic_order": "none"}, "notes_on_the_results": {"notes": ["VASP then ran HSE06 on one of the defect's structures and on the perfect cell, with the atoms held. Those are the states that were stable in r²SCAN or might become so, and the hybrid hasn't tested any other charge. The valence-band top is the perfect cell's highest level, moved by r²SCAN's step from its k-point to the true top, and the gap of 2.4 eV is HSE06's by our DFT code. These values leave out spin–orbit coupling, which narrows the ground state's gap by 0.22 eV.", "The defect is neutral at every Fermi level, with no level found in the gap. No positive state was found to be stable in the gap. No negative state was found to be stable in the gap.", "Counting from the valence-band top, the study from r²SCAN+rVV10's energies, in the same gap, has no level in the gap.", "At a charge of 0, it has 4 Te at 2.81 Å, where Mg had 4 Te at 2.79 Å.", "Another form of this crystal is 1 meV per atom lower, so this one may be unstable to a distortion that this supercell can't hold."], "on_the_method": {"known_error": "This sort of defect wasn't checked systematically, but donors' levels deeper than 0.1 eV were 0.3 eV from measured ones on average, and anion vacancies' 0.5 eV."}}, "run_times": {"this_property": ["Our DFT code, r²SCAN single point, 2 runs (8 atoms): 7 s (45 k-points) and 14 s (144 k-points) on 4 vCPUs (AMD EPYC).", "Our DFT code, r²SCAN single point with band energies, 2 runs (8 atoms, 45 k-points): 6 s (bands at 4 k-points) and 11 s (bands at 48 k-points) on 4 vCPUs (AMD EPYC).", "Our DFT code, HSE06 single point with band energies (8 atoms, 45 k-points, bands at 2 k-points): 65 s on 16 vCPUs (AMD EPYC).", "Our DFT code, r²SCAN single point with band energies (8 atoms, 72 k-points, bands at 4 k-points): 13 s on 4 vCPUs (AMD EPYC).", "Our DFT code, r²SCAN DFPT Γ-point phonons, permittivity and Born charges with their ground state (8 atoms, 54 k-points, further k-points of its own for the field's response): 58 s on 16 vCPUs (AMD EPYC).", "pydefect, finite-size charge corrections, 14 runs: 2 to 3 s each on 4 vCPUs (AMD EPYC), summing to 30 s.", "Its runs, timed or not, include those on the perfect crystal, and the semilocal search for the defect's structures."]}}